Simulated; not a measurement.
{"formula": "YSc3P4", "space_group": "Cmmm", "property": "orbital make-up of the electronic states", "method": {"name": "r²SCAN, with Löwdin's projections of the states", "program": "our DFT code", "known_error": "In our tests on 61 crystals, our DFT code and VASP agreed within 0.05 eV on a centre and 1 point on a share nine times in ten, but another choice of orbitals often changes a share by 10 to 60% of itself, and typically moves a centre by 0.1 eV, or by 0.3 for an early metal's d and 0.7 for a metal's p."}, "notes": ["Our DFT code projects the states on free atoms' orbitals, made orthogonal by Löwdin's method, and our own script averages over energy, so counts and shares are approximate.", "A shell's centre is the mean energy of the middle 80% of its filled states, over all its element's atoms, and its marks are the means around their 10% and 90% points. Its count includes its share of the bonds, so a formally empty shell has one too.", "Energies are from the Fermi level, and states are counted down to −17 eV. A shell may have gaps between its marks, so its centre is a mean and needn't be a level. Weight in a distant band can pull a mark far out, and the centre too.", "Densities of states are of both spins, and are converged to about 5%, except beside narrow peaks and in dips. Those at the Fermi level are averaged over about 0.1 eV, so beside a steep edge they take in its tail.", "The rest of the states lies in shells that aren't named, such as most elements' outer s, or in no orbital, as between the atoms. Most metals' empty p shells aren't projected on, so their neighbours' counts and shares take in part of that weight.", "The d shells of Y and Sc are wide enough to take in part of the neighbours' states, so their weight in the filled states and at the Fermi level can be too high."], "values": {"filled_shells": {"Y 4d": {"electrons_per_atom": 2.1, "centre_eV": null, "lower_mark_eV": null, "upper_mark_eV": -1.3}, "Sc 3d": {"electrons_per_atom": 1.7, "centre_eV": null, "lower_mark_eV": null, "upper_mark_eV": -1.2}, "P 3p": {"electrons_per_atom": 4.1, "centre_eV": -2.46, "lower_mark_eV": -3.9, "upper_mark_eV": -1.2}}, "states_at_the_fermi_level_per_eV_per_atom": 0.099, "mean_states_per_eV_per_atom_in_ranges_from_the_fermi_level": {"−1.5 to 0 eV": 0.33, "−0.3 to 0 eV": 0.088, "0 to 0.3 eV": 0.096, "0 to 1.5 eV": 0.22}, "shares_at_the_fermi_level_percent": {"Sc 3d": 42, "P 3p": 40, "Y 4d": 14, "the rest": 4}, "states_at_the_fermi_level_per_eV_per_atom_of_its_element": {"Y 4d": 0.11, "Sc 3d": 0.11, "P 3p": 0.08}}, "structure": {"cell": {"a": 7.653, "b": 10.831, "c": 3.831}, "sites": [["Y", "2a", 0, 0, 0], ["Sc", "2b", 0.5, 0, 0], ["Sc", "4f", 0.25, 0.25, 0.5], ["P", "4h", 0.2606, 0, 0.5], ["P", "4i", 0, 0.2553, 0]], "relaxed_in": "r²SCAN", "starting_structure": "a calculated one from the Alexandria database"}, "ground_state": {"method": "r²SCAN", "program": "our DFT code", "energy_above_hull_meV_per_atom": 24, "magnetic_order": "none"}, "notes_on_the_results": {"notes": ["Part of Y 4d lies far down, among the s bands, which pull its lower mark down to −9.7 eV, and can pull its centre too, which comes out at −3.26 eV, so neither is given as a value.", "Part of Sc 3d lies far down, among the s bands, which pull its lower mark down to −7.3 eV, and can pull its centre too, which comes out at −2.48 eV, so neither is given as a value.", "Within 1.5 eV of the Fermi level the density of states, per eV and atom and averaged over about 0.1 eV, is highest (0.84) at the lower end of that range. Within 1.5 eV of the Fermi level it is lowest (0.083) at −0.05 eV."]}, "run_times": {"this_property": ["Our DFT code, r²SCAN single point with density of states (8 atoms, 324 k-points, 2,057-point k-mesh for the density of states): 16 s on 16 vCPUs (AMD EPYC)."]}}